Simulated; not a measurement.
{"formula": "Co3Ir", "space_group": "I4/mmm", "property": "band gap", "method": {"name": "HSE06, without phonons or spin–orbit coupling", "program": "dft", "known_error": "In our tests HSE06 closed several narrow gaps, of up to 0.3 eV, and an optical one of 0.75 eV. A zero can also be false where the real crystal has a lower symmetry."}, "notes": ["The remaining notes are on the crystal's structure and ground state.", "r²SCAN puts the magnetic metals Cr, Fe and Co too low in energy beside many of their compounds, so one that has been made can seem unstable, most of all where that element is among its competing phases.", "The magnetic orders were compared without spin–orbit coupling, which is strong on Ir, and can change which is lowest.", "r²SCAN can give a metal moments that are too large, or that the real one lacks, and can choose the wrong order."], "values": {"band_gap_eV": 0.0}, "structure": {"cell": {"a": 3.644, "c": 14.468}, "sites": [["Co", "4c", 0, 0.5, 0], ["Co", "4d", 0, 0.5, 0.25], ["Co", "4e", 0, 0, 0.124], ["Ir", "4e", 0, 0, 0.3742]], "relaxed_in": "r²SCAN", "starting_structure": "a calculated one from the Alexandria database"}, "ground_state": {"method": "r²SCAN", "program": "dft", "energy_above_hull_meV_per_atom": 18, "band_gap_eV": 0.0, "band_gap_with_spin_orbit_eV": 0.0, "magnetic_order": "ferromagnetic"}, "notes_on_the_results": {"notes": ["Neither spin has a gap at the Fermi level in HSE06."]}, "run_times": {"this_property": ["HSE06 single point with band energies (8 atoms, 144 k-points, bands at 9 k-points, spin-polarised): 67 s on 16 vCPUs (Intel Xeon).", "HSE06 single point (8 atoms, 144 k-points, spin-polarised): 11 s on 16 vCPUs (AMD EPYC).", "Together these used 21 vCPU-minutes."]}}